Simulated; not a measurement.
{"formula": "CuGa2AsTe2", "space_group": "I-4m2", "property": "point defect", "of": {"defect": "O on As's site"}, "method": {"name": "HSE06 supercell at one k-point, with the atoms held where r²SCAN+rVV10 left them after a search in PBEsol, and corrected for its size", "program": "VASP 6.6.1, with our DFT code for the band gap and the permittivities, our DFT code for the step to the valence-band top, and pydefect 0.10.1 for the correction", "known_error": "Twenty donors' levels were 0.13 eV from measured ones on average, but the eight deeper than 0.1 eV were 0.3 off and the worst 1.2. Any check of this hybrid's levels against measurement, here or in the notes, used r²SCAN's step from the supercell's highest filled level to the valence-band top. None was repeated with the hybrid's own step, which is used here. That step is calculated in our DFT code, and is taken to be the same in VASP."}, "notes": ["Only the nearest neighbours are listed, so longer bonds may be left out.", "The remaining notes are on the crystal's structure and ground state.", "The ground state's two gaps alone don't show whether spin–orbit coupling has inverted the bands.", "r²SCAN+rVV10 puts Cu's and Ag's filled d levels too high, so such a compound's gap is typically 0.6 to 1.1 eV too narrow, and can close.", "With spin–orbit coupling a gap in r²SCAN+rVV10 is usually too narrow, unless the bands are inverted, so it needn't be nearer the real one than the gap without."], "caution": "Some of these results are doubtful; see the notes after them.", "structure": {"cell": {"a": 4.141, "c": 17.755}, "sites": [["Cu", "2a", 0, 0, 0], ["Ga", "4e", 0, 0, 0.3266], ["As", "2c", 0, 0.5, 0.25], ["Te", "4f", 0, 0.5, 0.582]], "relaxed_in": "r²SCAN+rVV10", "starting_structure": "a calculated one, made by putting other elements into a structure from the Materials Project or the Crystallography Open Database and relaxing it with the learned potential PET-OMat"}, "values": {"host_band_gap_eV": 0.94, "stable_charges": [1, -1], "transition_levels": [{"charges": "+1/-1", "above_valence_band_eV": 0.27, "below_conduction_band_eV": 0.67}]}, "ground_state": {"method": "r²SCAN+rVV10", "program": "our DFT code", "energy_above_hull_meV_per_atom": 17, "magnetic_order": "none"}, "notes_on_the_results": {"notes": ["Charges from +1 to −3 were calculated, in a supercell of 54 atoms whose images lie 12.4 Å apart. There, at one mean-value k-point, away from Γ, VASP relaxed 17 defect structures with PBEsol, and then, with r²SCAN+rVV10, the best at each charge that the defect held. A relaxation stops, often at its first step in the second functional, once it is predicted to gain under 4 meV more in the first or 8 meV in the second, and that gain is counted. One that runs out of steps may have up to 50 meV left. The size correction (after Kumagai and Oba) uses a static permittivity of 12.3 to 12.5 by axis, from our DFT code's perturbation theory with r²SCAN. That functional gives this crystal a direct gap of only 0.42 eV, so the permittivity is a rough one, from a coarse k-mesh that avoids the points of high symmetry.", "VASP then ran HSE06 on six of the defect's structures and on the perfect cell, with the atoms held. Those are the states that were stable in r²SCAN or might become so, and the hybrid hasn't tested any other charge. The valence-band top is the perfect cell's highest level, moved by HSE06's own step from its k-point to the true top, and the gap of 0.9 eV is HSE06's by our DFT code. These values leave out spin–orbit coupling, which narrows the ground state's gap by 0.15 eV. The step from the perfect cell's highest filled level to the valence-band top is 0.23 eV, by two HSE06 runs in our DFT code on r²SCAN+rVV10's structures: the perfect supercell at its one k-point, and the crystal's own cell on a k-mesh. Having only one k-point shifts that level, usually downwards through the exact exchange, and counting the step from it cancels that error.", "As the Fermi level rises through the gap, the defect's charge goes from +1 to −1. (+1/−1) lies 0.27 eV above the valence-band top and 0.67 eV below the conduction-band bottom. It takes more than one electron at once (negative U), and there the charge 0 lies 0.19 eV higher.", "At a charge of +1, it has 3 Ga at 1.99 to 2.03 Å, where As had 4 Ga at 2.48 Å (of which 1 Ga is now 3.75 Å away), and lies 0.5 Å off the site, and one Ga atom has moved 0.7 Å away from the defect's site. At a charge of −1, it has 3 Ga at 1.92 to 2.14 Å, where As had 4 Ga at 2.48 Å (of which 1 Ga is now 3.06 Å away), and lies 0.8 Å off the site, and one Ga atom has moved 1.0 Å towards the defect's site."]}, "run_times": {"this_property": ["Our DFT code, r²SCAN single point, 2 runs (6 atoms): 8 s (64 k-points) and 9 s (243 k-points) on 4 vCPUs (AMD EPYC).", "Our DFT code, r²SCAN single point with band energies, 3 runs (6 atoms): from 9 s (147 k-points, bands at 4 k-points) to 16 s (144 k-points, bands at 87 k-points) on 4 vCPUs (AMD EPYC), summing to 38 s.", "Our DFT code, HSE06 single point with band energies (6 atoms, 147 k-points, bands at 4 k-points): 87 s on 16 vCPUs (AMD EPYC).", "Our DFT code, HSE06 single point (6 atoms, 147 k-points): 37 s on 16 vCPUs (AMD EPYC).", "Our DFT code, r²SCAN DFPT permittivity and Born charges with their ground state (6 atoms, 64 k-points): 4.2 min on 4 vCPUs (AMD EPYC).", "Our DFT code, r²SCAN DFPT Γ-point phonons with their ground state (6 atoms, 64 k-points): 18 min on 4 vCPUs (AMD EPYC).", "pydefect, finite-size charge corrections, 22 runs: 2 s each on 4 vCPUs, summing to 44 s.", "Our DFT code, HSE06 single point of the perfect supercell for the step to the valence-band top (54 atoms, 1 k-point): 36 s on 16 vCPUs (Intel Xeon).", "Our DFT code, HSE06 single point with band edges for the step to the valence-band top (6 atoms, 108 k-points): 11 s on 16 vCPUs (Intel Xeon).", "Its runs, timed or not, include those on the perfect crystal, and the semilocal search for the defect's structures."]}}